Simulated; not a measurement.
{"formula": "C7H8AuBrN2", "space_group": "P-1", "property": "refractive index and optical absorption", "method": {"name": "r²SCAN+rVV10 by independent particles, moved to HSE06's gap, without excitons, local fields, phonons or spin–orbit coupling", "program": "dft", "known_error": "In our tests on three crystals of molecules or rare-gas atoms the refractive index was 6 to 9% too high, partly because their relaxed cells are denser than the measured ones."}, "notes": ["Local fields, which are strong in a molecule or a molecular ion, would lower the index most along its bonds, and can halve the birefringence. If p, d or f levels of Au form a band edge, spin–orbit coupling mixes them, which can shrink the spread between polarisations.", "The onsets rest on HSE06's gap, which is too narrow in such crystals, and leave out excitons, which lower a real edge and so take back much of that error, or reverse it. In our two tests, that gap lay 0.3 and 0.4 eV above the measured edge of absorption.", "Coordinates of k are in the reciprocal axes of the conventional cell.", "The remaining notes are on the crystal's structure and ground state.", "In a crystal of molecules, the gap in r²SCAN+rVV10 was typically 35 to 45% narrower than by G₀W₀ in our tests.", "With spin–orbit coupling a gap in r²SCAN+rVV10 is usually too narrow, so it needn't be nearer the real one than the gap without."], "caution": "Some of these results are doubtful; see the notes after them.", "structure": {"cell": {"a": 7.273, "b": 7.769, "c": 8.986, "alpha": 100.23, "beta": 104.01, "gamma": 115.12}, "sites": [["N", "2i", 0.0138, 0.125, 0.3716], ["N", "2i", 0.1824, 0.0268, 0.2426], ["H", "2i", 0.0888, 0.6672, 0.5742], ["H", "2i", 0.093, 0.1962, 0.9679], ["H", "2i", 0.1603, 0.8549, 0.4781], ["H", "2i", 0.1139, 0.3419, 0.5899], ["H", "2i", 0.282, 0.8769, 0.0947], ["H", "2i", 0.3108, 0.0682, 0.8029], ["H", "2i", 0.307, 0.5466, 0.9112], ["H", "2i", 0.457, 0.9932, 0.2984], ["Au", "2i", 0.4937, 0.325, 0.5657], ["C", "2i", 0.0335, 0.7566, 0.5153], ["C", "2i", 0.0346, 0.0836, 0.853], ["C", "2i", 0.1405, 0.0207, 0.7713], ["C", "2i", 0.2142, 0.1558, 0.3817], ["C", "2i", 0.3569, 0.0134, 0.1978], ["C", "2i", 0.4032, 0.6698, 0.877], ["C", "2i", 0.4883, 0.1878, 0.1579], ["Br", "2i", 0.1673, 0.5107, 0.2036]], "relaxed_in": "r²SCAN+rVV10", "starting_structure": "a measured one from the Crystallography Open Database"}, "values": {"refractive_index_at_long_wavelengths": 1.86, "electronic_permittivity": 3.47, "refractive_index_at_589_nm": 1.91, "refractive_index_at_589_nm_by_polarisation": {"at 31° from b": 1.85, "at 16° from c": 1.88, "at 53° from a": 2.01}, "birefringence_at_long_wavelengths": 0.154, "birefringence_at_589_nm": 0.169, "abbe_number": 23, "onset_of_direct_absorption_at_1_per_μm_eV": 4.26, "onset_above_band_gap_eV": 0.07, "onset_of_direct_absorption_at_10_per_μm_eV": 4.33, "direct_absorption_at_589_nm_per_μm": 0, "efficiency_of_an_ideal_solar_cell_0.5_μm_thick_by_direct_absorption_percent": 0.0}, "ground_state": {"method": "r²SCAN+rVV10", "program": "dft", "energy_above_hull_meV_per_atom": 343, "magnetic_order": "none"}, "notes_on_the_results": {"notes": ["Every transition is moved up by 0.74 eV, which makes the least direct gap 4.26 eV, as in HSE06. The band gap in HSE06 is 4.19 eV, and without phonons nothing is absorbed between the two.", "The transition across r²SCAN+rVV10's least direct gap, at a point near k = (0.03, 0.02, 0.3), is allowed: its Kane energy 2|p|²/m is 1.55 eV, as a mean over polarisations.", "Some polarisation reaches 1 per μm at 4.26 eV, and at 4.59 eV all of them do, a spread of 0.33 eV. The first polarisation lies at 30° from b and the last at 41° from c, 89° apart.", "Up to 11 eV, the mean ε₂, smoothed by 0.1 eV, has peaks of 2.5 at 4.6 eV and 4.2 at 7.6 eV.", "Spin–orbit coupling, which is left out, narrows the least direct gap by 0.16 eV, and may move the onsets by as much."]}, "run_times": {"this_property": ["HSE06 single point with band energies (38 atoms, 18 k-points, bands at 8 k-points): 52 s on 16 vCPUs (Intel Xeon).", "r²SCAN+rVV10 single point with independent-particle optics (38 atoms, 48 k-points, 171 bands, k·p interpolation between the k-points): 24 s on 16 vCPUs (AMD EPYC).", "r²SCAN+rVV10 single point with independent-particle optics (38 atoms, 48 k-points, 1 k-point for the optics, 60 empty bands): 40 s on 16 vCPUs (Intel Xeon).", "Together these used 31 vCPU-minutes."]}}